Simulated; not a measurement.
{"formula": "FrPuSbO6", "space_group": "C2/m", "property": "refractive index and optical absorption", "method": {"name": "r²SCAN by independent particles, moved to HSE06's gap, without excitons, local fields, phonons or spin–orbit coupling", "program": "dft", "known_error": "We have no test on magnets, and in our tests on 54 other crystals with direct gaps over 1.2 eV, it missed the refractive index measured below the gap by 3% on average."}, "notes": ["Spin–orbit coupling, which is left out, splits a partly filled f shell, and may change the gap and this spectrum markedly.", "The onsets share the error of HSE06's gap. We have no test on such magnets, and in our tests on four magnetic dioxides of actinides HSE06 missed the measured gap by 0.3 eV on average.", "Coordinates of k are in the reciprocal axes of the conventional cell.", "The remaining notes are on the crystal's structure and ground state.", "Nearly all the compounds of Fr from which the hull is built are copies of like elements' compounds, so a missing competing phase is likelier than usual.", "A partly filled 5f shell has several states in r²SCAN, and a calculation can end in one that is up to 0.1 eV per atom above the lowest, with another gap and another ranking of the magnetic orders. An order of the 5f electrons can distort a crystal far more here than it really does: in our tests it strained a cubic one by 3.5%.", "r²SCAN puts the filled 5f levels of plutonium too high and the empty ones too low, so the real gap may be much wider than r²SCAN's, as it was by 1.5 to 2 eV in our tests of three dioxides.", "r²SCAN can choose the wrong magnetic order, or give one to a crystal that really has none."], "caution": "Some of these results are doubtful; see the notes after them.", "structure": {"cell": {"a": 13.303, "b": 7.317, "c": 7.824, "beta": 125.83}, "sites": [["Fr", "4i", 0.3819, 0, 0.6265], ["Pu", "2a", 0, 0, 0], ["Pu", "2c", 0, 0, 0.5], ["Sb", "4e", 0.25, 0.25, 0], ["O", "4i", 0.0685, 0, 0.3357], ["O", "4i", 0.3162, 0, 0.0638], ["O", "8j", 0.121, 0.1907, 0.0528], ["O", "8j", 0.1318, 0.1996, 0.6983]], "relaxed_in": "r²SCAN", "starting_structure": "a guess, made by putting other elements into another crystal's structure, with its cell estimated from like compounds, by learned potentials and a fit to DFT's volumes"}, "values": {"refractive_index_at_long_wavelengths": 2.08, "electronic_permittivity": 4.31, "refractive_index_at_589_nm": 2.23, "refractive_index_at_589_nm_by_polarisation": {"at 59° from a": 2.16, "along b": 2.19, "at 23° from c": 2.34}, "birefringence_at_long_wavelengths": 0.072, "birefringence_at_589_nm": 0.175, "abbe_number": null, "onset_of_direct_absorption_at_1_per_μm_eV": 2.25, "onset_above_band_gap_eV": 0.37, "onset_of_direct_absorption_at_10_per_μm_eV": 3.16, "direct_absorption_at_589_nm_per_μm": 0.032, "efficiency_of_an_ideal_solar_cell_0.5_μm_thick_by_direct_absorption_percent": 10.6}, "ground_state": {"method": "r²SCAN", "program": "dft", "energy_above_hull_meV_per_atom": 20, "magnetic_order": "ferromagnetic", "kind_of_order_is_decided_in_this_method": false}, "notes_on_the_results": {"notes": ["Every transition is moved up by 1.55 eV, which makes the least direct gap 1.98 eV, as in HSE06. The band gap in HSE06 is 1.88 eV, and without phonons nothing is absorbed between the two.", "The transition across r²SCAN's least direct gap, at the zone-boundary point k = (1, 0, 0), is forbidden or nearly so: its Kane energy 2|p|²/m is under 0.01 eV. No transition at that point up to 3.0 eV higher has a mean Kane energy of 1 eV.", "Some polarisation reaches 1 per μm at 2.23 eV, and at 2.35 eV all of them do, a spread of 0.12 eV. The first polarisation lies at 17° from a and the last at 54° from a, 71° apart.", "Up to 9 eV, the mean ε₂, smoothed by 0.1 eV, has peaks of 0.75 at 2.4 eV, 2.3 at 3.8 eV and 3.6 at 6.9 eV.", "Light of 589 nm lies above the direct gap, so the index there is the real part of a complex one, which we haven't tested and which can change fast with the wavelength. The mean index doesn't rise from 656 nm to 486, where it is 2.18 and 2.14, so it has no Abbe number.", "Sunlight (AM1.5G) offers 17.4 mA/cm² above the band gap of 1.88 eV, of which a film 500 nm thick on a mirror, with no reflection at its front, absorbs 7.4 by direct transitions. With only the radiative loss of a perfect absorber with that gap, a film's efficiency would be 10.6%. That is as uncertain as the absorption near the edge.", "The shift exceeds the gap that it corrects, so the strength of the absorption near the edge is uncertain. Where that absorption is strong, the index is uncertain too, even at long wavelengths. In a magnet one shift for all transitions is crude, and those within an ion's own shell, which colour many such crystals, are missing. With Pu, spin–orbit coupling could lower the edge by anything from almost nothing to about 1.2 eV, and no value from this spectrum is corrected for that. If p, d or f levels of Pu and Sb form a band edge, spin–orbit coupling mixes them, which can brighten a weak or forbidden transition, though not one that parity forbids, and can shrink the spread between polarisations. r²SCAN misplaces the f levels of Pu, so the transitions from or to them are unreliable.", "The remaining notes are on the crystal's structure and ground state.", "The crystal's relaxation began in space group Imma with 18 atoms in the primitive cell, and didn't keep that symmetry.", "The ground state's moments on plutonium are the spins alone, without the orbital moments that spin–orbit coupling brings. The real moments on plutonium, and their order, may be quite different, or they may vanish.", "The magnetic order is undecided, since an order that lay near or below parallel spins in rougher runs has no final run on this structure."]}, "run_times": {"this_property": ["HSE06 single point with band energies, 2 runs (18 atoms, 3×3×3 k-mesh, bands at 5 k-points, spin-polarised): 5.8 to 6.9 min each on 32 vCPUs (Intel Xeon).", "PBEsol+U single point, 2 runs (18 atoms, 2×2×2 k-mesh, spin-polarised): 26 to 29 s each on 4 vCPUs (Intel Xeon).", "PBEsol+U search for the lowest filling of the orbitals (18 atoms, 2×2×2 k-mesh, spin-polarised, light settings): 2.1 min on 4 vCPUs (Intel Xeon).", "r²SCAN single point with independent-particle optics, 2 runs (18 atoms, 5×5×5 k-mesh, spin-polarised): 1.9 min (1 k-point for the optics, 46 empty bands) and 17 min (87 empty bands, k·p interpolation between the k-points) on 16 vCPUs (Intel Xeon).", "Together these used 12 vCPU-hours."]}}